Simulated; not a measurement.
{"formula": "PtS", "space_group": "P4_2/mmc", "property": "an insulator's quasiparticle gap, as photoemission measures it", "method": {"name": "G₀W₀, starting from the crystal as relaxed in r²SCAN", "program": "dft", "settings": {"start": "PBE"}, "as_run": ["G₀W₀ from PBE, by the DFT code, on the structure that r²SCAN relaxed in the DFT code, with the screening's full dependence on frequency and without spin–orbit coupling or phonons."], "by_quantity": ["band gap, least direct gap: G₀W₀ from PBE"], "in_general": "One step of many-body perturbation theory corrects a starting functional's band edges for screened exchange and correlation. Excitons, phonons and spin–orbit coupling, which usually lower absorption edges, are left out. Started from r²SCAN it averaged 0.1 eV above 24 simple solids' measured gaps, and started from HSE06 0.3, scattering by 0.2. From r²SCAN, shallow filled d levels left gaps too narrow, by 1.4 eV in CuCl and 0.5 in ZnO, probably partly because our basis is incomplete. The DFT code calculates the quasiparticle levels. Our own scripts extrapolate them in plane waves and k-points, interpolate the corrections onto the crystal's denser bands, and for heavy atoms may estimate spin–orbit coupling from its effect in r²SCAN.", "caveats": ["One step of GW depends on its start. From PBE it usually leaves gaps too narrow, most with shallow filled d levels, or where it more than doubles PBE's gap."]}, "notes": ["G₀W₀ from PBE, by the DFT code, on the structure that r²SCAN relaxed in the DFT code, with the screening's full dependence on frequency and without spin–orbit coupling or phonons."], "structure": {"cell": {"a": 3.495, "c": 6.112}, "sites": [["Pt", "2c", 0, 0.5, 0], ["S", "2e", 0, 0, 0.25]], "relaxed_in": "r²SCAN", "starting_structure": "a measured one from the Crystallography Open Database"}, "values": {"band_gap_by_G₀W₀_from_PBE_in_eV": 1.29, "least_direct_gap_by_G₀W₀_from_PBE_in_eV": 1.29, "excess_of_the_least_direct_gap_over_the_band_gap_by_G₀W₀_from_PBE_in_eV": 0}, "notes_on_the_results": {"notes": ["Band gap by G₀W₀: 1.29 eV, direct, at M. Other k-points, in another valley or along a flat band, lie so near an edge in energy that whether the gap is direct is too close to tell. Taken at face value, the valence band is 0.06 eV lower at a point near k = (0.5, 0.5, 0.25) than at M, and the conduction band is 0.02 eV higher at a point near k = (0.25, 0, 0.5) than at M. Here k is in the reciprocal axes of the conventional cell.", "In PBE, G₀W₀'s two edge states lie 0.47 eV apart. With bare exact exchange in place of PBE's exchange and correlation they would lie 8.1 eV apart, so screening takes back 6.8 eV. The quasiparticles' weights Z are 0.74 at the top and 0.75 at the bottom.", "Convergence: 128 k-points, with the screening and the empty bands cut off at 100 eV, give an unconverged 1.31 eV. Extrapolating the mesh, from 64 and 128 points, changes that by +0.02 eV. Extrapolating the basis, by runs with harder PAW files and cutoffs of up to 400 eV on a coarser mesh, and by a remainder that is fitted to higher cutoffs in small cells, changes it by −0.04 eV. The numerical error is about ±0.06 eV, mostly from the basis.", "Spin–orbit coupling narrows r²SCAN's gap by 0.09 eV."], "on_the_method": {"caveats": ["The numerical error is about ±0.06 eV, mostly from the basis."], "uncertainty_of_the_calculation": {"band gap": "0.06 eV"}}}, "run_times": {"this_calculation": ["G₀W₀@PBE quasiparticle energies with their ground state, 6 runs (4 atoms): from 7 s (8 k-points, 194 bands, 100 eV screening cutoff) to 6.6 min (8 k-points, 1,380 bands, 400 eV screening cutoff) on 4 vCPUs (Intel Xeon), summing to 12 min.", "r²SCAN single point with band energies (4 atoms, 294 k-points, bands at 21 k-points): 3 s on 4 vCPUs (Intel Xeon).", "r²SCAN+SOC single point with band energies (4 atoms, 192 k-points, with a search for the band edges over many further k-points): 8 s on 4 vCPUs (Intel Xeon).", "Together these used 48 vCPU-minutes."]}}